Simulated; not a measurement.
{"material": "Ce(001) on Nb₂C(01−12) (anti-CdI₂ structure)", "family": "metal films on conducting carbides and nitrides", "design": {"metal": "Ce(001)", "substrate": "Nb2C(01-12)"}, "interface": "Ce(001) on Nb₂C(01−12) (anti-CdI₂ structure)", "metal_structure": "fcc", "model": "A clean film on a clean face, at 0 K. It is strained to a common cell with at least six of its atoms to a layer, and never to a smaller one or a multiple of that, even where the two lattices match, so it usually meets the face at many different sites. The work of adhesion is the work to part them, or twice the metal's surface energy if that is less. The contact angle follows from it by the Young–Dupré equation.", "method": "r²SCAN+rVV10 with PAW at 450 eV, in the DFT code. The learned potential PET-MAD searched for the face's reconstruction and the film's placing, and DFT relaxed the lowest that it found, with the ceramic's lower half held and the film's outer layers rigid. There is no dipole correction. Each material's crystal and surface energy, and an insulator's band edges, were calculated once beforehand, and aren't among this design's timed runs.", "check_against_measurements": {"summary": "The work of adhesion was compared with published wetting, mostly read at second hand (Samsonov 1980, Xiao 1996, Nicholas 1998, Frage 2002, and others). Nearly all is of liquid drops, whose works were divided by 0.78, the median ratio of the liquids' measured tensions to the calculated surface energies. Only six pairs on these crystals were scored, too few for a verdict. Changes between Ag, Cu, Co and Ni on TiN were 0.89 J/m² off, against 1.68 for predicting none. The one change of substrate was 2.7 J/m² off, against a single doubtful angle for Co on ZrN, so the least change is supported only for a change of metal. On TiN and TiC, Ag, Cu, Co and Sn came out 0.5 to 1.2 J/m² too high. Pairs that reacted in the laboratory or were disputed were left out, though some are allowed here, such as Co on TiC. The angle was not scored, and the height is unchecked. Those six are all on the rock salt structure. Two that were found later, Cu on Mo₂C and Ag on Ti₂SnC, were missed by 0.1 and 0.2 J/m². The second was calculated to wet fully, so its value is just twice silver's surface energy. The other structures are unchecked, as are films of Sb, Bi and compounds.", "properties": {"work of adhesion": {"bar": "missed, with an error in a change of 1.30 J/m² where at most 0.45 was allowed, on 4 independent changes where 8 were needed", "least_change_taken_as_resolved": "1.5 J/m²"}}}, "known_limit": "The work to part is the strained film's, while the metal's surface energy is the unstrained one. The contact angle, the cap on the work of adhesion and any interface energy therefore mix the two, and may be biased where the strain changes the film's area by over 5%, as it does in this cell. The size of that bias wasn't calculated.", "caution": "Some of these results are doubtful; see the notes after them.", "work_of_adhesion_J_per_m2": 2.92, "work_to_part_J_per_m2": 3.22, "work_to_part_before_sides_relax_J_per_m2": 3.72, "work_to_part_by_PET_MAD_J_per_m2": 2.62, "given_back_as_sides_relax_J_per_m2": {"film": 0.42, "ceramic": 0.07}, "contact_angle_degrees": 0, "metal_surface_energy_J_per_m2": 1.46, "ceramic_surface_energy_mean_of_both_faces_J_per_m2": 2.98, "first_layer_above_highest_ceramic_atom_angstrom": 1.92, "first_layer_to_nearest_ceramic_atom": {"Ce–Nb": {"least_angstrom": 3.11, "mean_angstrom": 3.23, "film_atoms": 12, "film_atoms_near_the_least": 12, "near_means_within_angstrom": 0.35}, "Ce–C": {"least_angstrom": 2.51, "mean_angstrom": 3.28, "film_atoms": 12, "film_atoms_near_the_least": 6, "near_means_within_angstrom": 0.35}}, "in_the_top_angstrom_of_a_cell_of_the_bare_face": "2 Nb and 1 C", "area_angstrom2": 137.9, "film_principal_strains": [0.0607, 0.0151], "angle_as_laid_between_film_shortest_in_plane_bond_and_face_shortest_repeat_degrees": 46.3, "k_mesh": [3, 2, 1], "crystals": ["Nb₂C is indexed in P-3m1, with a = 3.127 Å, c = 4.972 Å, as DFT relaxed it. It started from the Materials Project's entry mp-2318, which PET-MAD relaxed first."], "structure_relaxed_by_PET_MAD": {"cell_angstrom": [[9.381, 0.0, 0.0], [-0.0, 14.704, 0.0], [0.0, 0.0, 27.677]], "elements": ["Nb", "Nb", "Nb", "Nb", "Nb", "Nb", "C", "C", "C", "C", "C", "C", "Nb", "Nb", "Nb", "Nb", "Nb", "Nb", "Nb", "Nb", "Nb", "Nb", "Nb", "Nb", "C", "C", "C", "C", "C", "C", "Nb", "Nb", "Nb", "Nb", "Nb", "Nb", "Nb", "Nb", "Nb", "Nb", "Nb", "Nb", "C", "C", "C", "C", "C", "C", "Nb", "Nb", "Nb", "Nb", "Nb", "Nb", "Nb", "Nb", "Nb", "Nb", "Nb", "Nb", "C", "C", "C", "C", "C", "C", "Nb", "Nb", "Nb", "Nb", "Nb", "Nb", "Nb", "Nb", "Nb", "Nb", "Nb", "Nb", "C", "C", "C", "C", "C", "C", "Nb", "Nb", "Nb", "Nb", "Nb", "Nb", "Ce", "Ce", "Ce", "Ce", "Ce", "Ce", "Ce", "Ce", "Ce", "Ce", "Ce", "Ce", "Ce", "Ce", "Ce", "Ce", "Ce", "Ce", "Ce", "Ce", "Ce", "Ce", "Ce", "Ce", "Ce", "Ce", "Ce", "Ce", "Ce", "Ce", "Ce", "Ce", "Ce", "Ce", "Ce", "Ce", "Ce", "Ce", "Ce", "Ce", "Ce", "Ce", "Ce", "Ce", "Ce", "Ce", "Ce", "Ce"], "positions_angstrom": [[1.565, 5.429, 5.5], [1.565, 12.781, 5.5], [4.692, 5.429, 5.5], [4.692, 12.781, 5.5], [7.819, 5.429, 5.5], [7.819, 12.781, 5.5], [0.002, 3.944, 5.636], [0.002, 11.296, 5.636], [3.129, 3.944, 5.636], [3.129, 11.296, 5.636], [6.256, 3.944, 5.636], [6.256, 11.296, 5.636], [1.566, 2.507, 6.082], [1.566, 9.859, 6.082], [4.692, 2.507, 6.082], [4.692, 9.859, 6.082], [7.82, 2.507, 6.082], [7.82, 9.859, 6.082], [0.0, 0.142, 7.195], [0.0, 7.494, 7.195], [3.127, 0.142, 7.195], [3.127, 7.494, 7.195], [6.254, 0.142, 7.195], [6.254, 7.494, 7.195], [1.564, 5.982, 7.532], [1.564, 13.334, 7.532], [4.691, 5.982, 7.532], [4.691, 13.334, 7.532], [7.818, 5.982, 7.532], [7.818, 13.334, 7.532], [0.0, 4.488, 7.851], [0.0, 11.84, 7.851], [3.127, 4.488, 7.851], [3.127, 11.84, 7.851], [6.254, 4.488, 7.851], [6.254, 11.84, 7.851], [1.564, 2.136, 9.018], [1.564, 9.488, 9.018], [4.69, 2.136, 9.018], [4.69, 9.488, 9.018], [7.817, 2.136, 9.018], [7.817, 9.488, 9.018], [-0.0, 0.628, 9.327], [-0.0, 7.98, 9.327], [3.127, 0.628, 9.327], [3.127, 7.98, 9.327], [6.254, 0.628, 9.327], [6.254, 7.98, 9.327], [1.563, 6.478, 9.652], [1.567, 13.828, 9.655], [4.69, 6.474, 9.659], [4.691, 13.831, 9.649], [7.82, 6.477, 9.639], [7.817, 13.83, 9.639], [-0.011, 4.09, 10.802], [0.024, 11.462, 10.818], [3.112, 4.104, 10.848], [3.145, 11.454, 10.838], [6.229, 4.103, 10.824], [6.265, 11.455, 10.799], [1.559, 2.61, 11.163], [1.573, 9.969, 11.188], [4.679, 2.616, 11.191], [4.697, 9.964, 11.155], [7.802, 2.616, 11.163], [7.83, 9.981, 11.162], [-0.002, 1.114, 11.459], [-0.004, 8.465, 11.483], [3.128, 1.111, 11.488], [3.127, 8.463, 11.492], [6.249, 1.111, 11.476], [6.263, 8.474, 11.456], [1.544, 6.078, 12.63], [1.608, 13.473, 12.649], [4.665, 6.102, 12.671], [4.706, 13.443, 12.631], [7.789, 6.065, 12.56], [7.844, 13.453, 12.569], [-0.028, 4.612, 12.931], [0.052, 12.019, 12.967], [3.107, 4.626, 13.002], [3.148, 11.986, 12.994], [6.209, 4.634, 12.988], [6.279, 11.997, 12.926], [1.52, 3.121, 13.267], [1.574, 10.516, 13.277], [4.679, 3.142, 13.295], [4.743, 10.488, 13.248], [7.763, 3.138, 13.249], [7.879, 10.542, 13.249], [-0.212, 5.079, 15.387], [6.252, 0.495, 14.94], [2.982, 4.971, 15.49], [0.006, 7.835, 14.873], [6.366, 5.371, 15.46], [3.308, 8.212, 15.078], [3.327, 12.167, 15.535], [0.002, 12.844, 15.388], [6.62, 8.388, 14.772], [6.388, 12.474, 15.386], [3.048, 0.841, 15.054], [9.193, 0.877, 14.951], [-0.455, 0.571, 17.635], [4.339, 0.231, 17.46], [2.13, 2.694, 16.909], [-0.281, 5.232, 18.084], [6.258, 2.778, 16.774], [4.223, 5.121, 17.894], [1.934, 7.842, 17.455], [0.028, 9.842, 16.84], [6.67, 7.408, 17.323], [4.325, 10.009, 16.979], [1.72, 13.041, 17.581], [6.665, 12.557, 18.079], [-0.366, 2.82, 19.866], [4.325, 2.82, 19.866], [1.979, 5.271, 19.866], [-0.366, 7.721, 19.866], [6.67, 5.271, 19.866], [4.325, 7.721, 19.866], [1.979, 10.172, 19.866], [-0.366, 12.623, 19.866], [6.67, 10.172, 19.866], [4.324, 12.623, 19.866], [1.979, 0.369, 19.866], [6.67, 0.369, 19.866], [-0.366, 0.37, 22.176], [4.325, 0.37, 22.176], [1.979, 2.82, 22.176], [-0.366, 5.271, 22.176], [6.67, 2.82, 22.176], [4.325, 5.271, 22.176], [1.979, 7.721, 22.176], [-0.366, 10.172, 22.176], [6.67, 7.721, 22.176], [4.324, 10.172, 22.176], [1.979, 12.623, 22.176], [6.67, 12.623, 22.176]]}, "structure_relaxed_by_DFT": {"cell_angstrom": [[9.381, 0.0, 0.0], [-0.0, 14.704, 0.0], [0.0, 0.0, 27.677]], "elements": ["Nb", "Nb", "Nb", "Nb", "Nb", "Nb", "C", "C", "C", "C", "C", "C", "Nb", "Nb", "Nb", "Nb", "Nb", "Nb", "Nb", "Nb", "Nb", "Nb", "Nb", "Nb", "C", "C", "C", "C", "C", "C", "Nb", "Nb", "Nb", "Nb", "Nb", "Nb", "Nb", "Nb", "Nb", "Nb", "Nb", "Nb", "C", "C", "C", "C", "C", "C", "Nb", "Nb", "Nb", "Nb", "Nb", "Nb", "Nb", "Nb", "Nb", "Nb", "Nb", "Nb", "C", "C", "C", "C", "C", "C", "Nb", "Nb", "Nb", "Nb", "Nb", "Nb", "Nb", "Nb", "Nb", "Nb", "Nb", "Nb", "C", "C", "C", "C", "C", "C", "Nb", "Nb", "Nb", "Nb", "Nb", "Nb", "Ce", "Ce", "Ce", "Ce", "Ce", "Ce", "Ce", "Ce", "Ce", "Ce", "Ce", "Ce", "Ce", "Ce", "Ce", "Ce", "Ce", "Ce", "Ce", "Ce", "Ce", "Ce", "Ce", "Ce", "Ce", "Ce", "Ce", "Ce", "Ce", "Ce", "Ce", "Ce", "Ce", "Ce", "Ce", "Ce", "Ce", "Ce", "Ce", "Ce", "Ce", "Ce", "Ce", "Ce", "Ce", "Ce", "Ce", "Ce"], "positions_angstrom": [[1.565, 5.429, 5.5], [1.565, 12.781, 5.5], [4.692, 5.429, 5.5], [4.692, 12.781, 5.5], [7.819, 5.429, 5.5], [7.819, 12.781, 5.5], [0.002, 3.944, 5.636], [0.002, 11.296, 5.636], [3.129, 3.944, 5.636], [3.129, 11.296, 5.636], [6.256, 3.944, 5.636], [6.256, 11.296, 5.636], [1.566, 2.507, 6.082], [1.566, 9.859, 6.082], [4.692, 2.507, 6.082], [4.692, 9.859, 6.082], [7.82, 2.507, 6.082], [7.82, 9.859, 6.082], [0.0, 0.142, 7.195], [0.0, 7.494, 7.195], [3.127, 0.142, 7.195], [3.127, 7.494, 7.195], [6.254, 0.142, 7.195], [6.254, 7.494, 7.195], [1.564, 5.982, 7.532], [1.564, 13.334, 7.532], [4.691, 5.982, 7.532], [4.691, 13.334, 7.532], [7.818, 5.982, 7.532], [7.818, 13.334, 7.532], [0.0, 4.488, 7.851], [0.0, 11.84, 7.851], [3.127, 4.488, 7.851], [3.127, 11.84, 7.851], [6.254, 4.488, 7.851], [6.254, 11.84, 7.851], [1.564, 2.136, 9.018], [1.564, 9.488, 9.018], [4.69, 2.136, 9.018], [4.69, 9.488, 9.018], [7.817, 2.136, 9.018], [7.817, 9.488, 9.018], [0.0, 0.628, 9.327], [0.0, 7.98, 9.327], [3.127, 0.628, 9.327], [3.127, 7.98, 9.327], [6.254, 0.628, 9.327], [6.254, 7.98, 9.327], [1.563, 6.473, 9.65], [1.567, 13.825, 9.648], [4.687, 6.473, 9.648], [4.691, 13.825, 9.65], [7.817, 6.475, 9.627], [7.817, 13.827, 9.627], [-0.003, 4.108, 10.807], [0.022, 11.468, 10.81], [3.116, 4.114, 10.84], [3.139, 11.467, 10.84], [6.234, 4.116, 10.808], [6.258, 11.461, 10.808], [1.562, 2.611, 11.146], [1.569, 9.975, 11.162], [4.686, 2.624, 11.161], [4.693, 9.963, 11.146], [7.808, 2.632, 11.135], [7.827, 9.984, 11.136], [-0.008, 1.114, 11.459], [-0.003, 8.466, 11.474], [3.134, 1.112, 11.495], [3.121, 8.464, 11.495], [6.257, 1.115, 11.474], [6.262, 8.466, 11.458], [1.552, 6.104, 12.624], [1.598, 13.487, 12.626], [4.658, 6.134, 12.625], [4.703, 13.458, 12.624], [7.805, 6.093, 12.537], [7.831, 13.445, 12.538], [-0.008, 4.642, 12.918], [0.045, 12.028, 12.941], [3.117, 4.651, 12.99], [3.138, 12.003, 12.993], [6.211, 4.676, 12.94], [6.264, 11.995, 12.918], [1.536, 3.148, 13.246], [1.566, 10.534, 13.257], [4.689, 3.183, 13.256], [4.72, 10.501, 13.247], [7.776, 3.191, 13.226], [7.86, 10.544, 13.228], [-0.21, 4.912, 15.408], [6.375, 0.645, 14.837], [2.976, 4.938, 15.548], [-0.118, 7.99, 14.835], [6.308, 5.338, 15.436], [3.221, 8.303, 15.074], [3.289, 12.288, 15.552], [-0.035, 12.7, 15.436], [6.551, 8.17, 14.782], [6.462, 12.289, 15.403], [3.04, 0.946, 15.073], [9.082, 0.816, 14.787], [-0.582, 0.722, 17.557], [4.371, 0.438, 17.561], [2.005, 2.739, 16.841], [-0.415, 5.426, 18.024], [6.266, 2.803, 16.541], [4.503, 5.851, 17.622], [1.883, 7.767, 17.545], [-0.015, 10.16, 16.524], [6.856, 8.066, 17.559], [4.268, 10.084, 16.837], [1.738, 13.194, 17.62], [6.683, 12.784, 18.025], [-0.385, 3.109, 19.695], [4.305, 3.109, 19.695], [1.96, 5.56, 19.695], [-0.385, 8.011, 19.695], [6.651, 5.56, 19.695], [4.305, 8.011, 19.695], [1.96, 10.461, 19.695], [-0.385, 12.912, 19.695], [6.65, 10.461, 19.695], [4.305, 12.912, 19.695], [1.96, 0.659, 19.695], [6.651, 0.659, 19.695], [-0.385, 0.659, 22.005], [4.305, 0.659, 22.005], [1.96, 3.109, 22.005], [-0.385, 5.56, 22.005], [6.651, 3.109, 22.005], [4.305, 5.56, 22.005], [1.96, 8.011, 22.005], [-0.385, 10.461, 22.005], [6.651, 8.011, 22.005], [4.305, 10.461, 22.005], [1.96, 12.912, 22.005], [6.65, 12.912, 22.005]]}, "work_of_adhesion_is_capped": "The calculated work to part is larger than the metal's own work of cohesion, so the work of adhesion is the latter. The work to part is the interface's, and a margin of under about 0.1 J/m² doesn't settle which would break first.", "notes_on_the_results": {"warnings": ["The first layer's atoms have moved sideways against one another by 1.6 Å in rms, so that layer has turned or rearranged under the rest of the film, and the results are for that structure. In PET-MAD this placing takes 2.62 J/m² to part, against a median of 2.60 for all 16.", "Relaxed from where they part, the two sides would give 3.32 J/m². The work to part is less, since a side lies lower when it's relaxed as it was first made."]}, "run_times": ["search of a film's placings with PET-MAD (138 atoms): 236 s on 16 vCPUs (AMD EPYC).", "r²SCAN+rVV10 relaxation of a slab, 9 runs (48 to 138 atoms): 1,171 to 8,891 s each on 16 vCPUs (AMD EPYC, Intel Xeon).", "r²SCAN+rVV10 relaxation of a slab, 2 runs (90 atoms): 96 to 253 s each on 16 vCPUs (Intel Xeon)."]}